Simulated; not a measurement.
{"step": "SiHCl2* → SiCl2* + H*", "face": "tetragonal WSi₂(112)", "about": "Part of a network of reactions for the thermal atomic layer deposition of WSi2 on itself. The slab was cut from the crystal at rev-vdW-DF2's lattice (a = 3.226, c = 7.858 Å), and is 8.4 Å thick, with its lowest 57% of atoms held and Si outermost. In rev-vdW-DF2 it had the lowest surface energy of 19 endings of 9 low-index faces that aren't polar, each in its smallest cell, at chemical potentials midway between those of the film's equilibria with its two neighbouring solids. In rev-vdW-DF2's tests of this slab with Cl, CO and an adatom, a finer k-mesh than the energies' moved an energy of adsorption by up to 0.005 eV (0.3%), a wider cell (where the site was the same) by 0.04 eV (2.4%), and more held layers by 0.09 eV (5.5%), where the percentages are of those energies' mean size. Its outer atoms shift off their symmetric places, in patterns that lie within 0.02 eV a cell of one another. The film is taken to be this form of the crystal, though it may grow in another, or be amorphous.", "method": "Plane-wave PAW DFT in our DFT code. rev-vdW-DF2 made the structures and vibrations, from starts that learned potentials proposed, and r²SCAN+rVV10, optB88-vdW and RPBE are single points on those structures. optB88-vdW is close kin to rev-vdW-DF2, so their agreement shows little, and RPBE has no dispersion, so it binds large fragments too weakly. A star marks what is adsorbed. Each fragment is alone in its cell on a clean face, where a film that grows is crowded and rough. Energies are electronic, with no zero-point energy unless they say so. The slab is W24Si60, with its lowest 48 atoms held, in a cell of 1.24 nm² by 25 Å, with a dipole correction. Its k-mesh is 2×2 shifted for structures and 3×3 for energies, which are extrapolated from a Gaussian smearing of 0.2 eV. Each energy had a search for lower electronic states. rev-vdW-DF2's also tested for a magnet, and the other methods have spin only where it found one. Wavenumbers are with the slab held still, so by the reduced mass the stretch of a bond to one of its atoms is too low, by up to about half where that atom is much the lighter. Reactants and products are each at their lowest found, and apart, from runs that aren't among those timed here. Atoms count as bonded within 1.22 times the sum of their covalent radii plus 0.1 Å, and hollows of different stacking aren't told apart.", "search": "The learned potential PET-MAD began 18 scans and 40 guesses with the bonds half made, and refined the lowest, which it also tried at 24 other places. Another learned potential climbed from 32 copies of the lowest tops. DFT tried 2 of the lowest paths, and a lower one may exist. Moves between sites and conformers are taken to be faster than the step. One calculator jumped between all these structures, which is the likely cause of any warning on its trajectory's energy.", "known_errors": ["Against 15 barriers of small molecules on Ru, Rh, Ir and NiAl, derived from measurements (three are those of functionals that match molecular beams, one of them RPBE), the mean absolute error was 0.41 eV (46% of the mean size) in rev-vdW-DF2, 0.50 (55%) in r²SCAN+rVV10, 0.35 (39%) in optB88-vdW and 0.16 (18%) in RPBE. On average rev-vdW-DF2 put the 7 from the gas 0.56 eV (77%) too low, the 5 splittings on the surface 0.29 eV (31%) too low and the 3 recombinations 0.28 eV (22%) too high. In rev-vdW-DF2, 29 differences between them of over 0.2 eV (0.87 on average) were 58% off, and 86% had the right sign. So rev-vdW-DF2 missed our pass mark (0.2 eV and 25%, with differences under 50% off and 85% right in sign). RPBE met it. Trends between faces are barely tested. No measured case had a halogen, a precursor or a large ligand, or was on Mo or a silicide.", "A random 162 steps were searched again on PET-MAD alone, about three times as hard and from another seed. In rev-vdW-DF2 its top was over 0.1 eV lower (about 14% of a typical barrier) in 24, and that much higher in 11. Only 10 of the lower ones were converged saddles that lead to the products, and those were at most 0.5 eV lower.", "As a test of the program alone, VASP made r²SCAN+rVV10 single points on the same structures for 1099 steps of smaller fragments without spin. Its barriers differed from our DFT code's by a mean 0.004 eV (0.6% of their mean size), and by at most 0.03."], "outcome": "The top is a saddle that was converged on DFT's forces, with a negative curvature along its mode. DFT relaxations from its two sides gave the structures before and after it. Those could stop at 0.05 eV/Å, so either may be a shelf and no true minimum.", "top_above_the_reactants_eV": {"rev-vdW-DF2": 0.55, "r²SCAN+rVV10": 0.65, "optB88-vdW": 0.62, "RPBE": 0.63, "range": "0.10 eV, 16% of their mean size (0.10 eV without RPBE)"}, "reaction_energy_eV": {"rev-vdW-DF2": -0.33, "r²SCAN+rVV10": -0.42, "optB88-vdW": -0.25, "RPBE": -0.14, "range": "0.28 eV, 98% of their mean size (0.17 eV without RPBE)", "signs": "agree"}, "rates": {"about": "By transition-state theory, at kT/h over the highest in free energy of the top and the two sides, with no tunnelling, diffusion or count of equivalent paths. Where two fragments meet, a constant is per site, and is to be multiplied by both coverages. The adsorbate's atoms vibrate harmonically on a rigid slab, with imaginary modes and those under 50 cm⁻¹ raised to that, which understates the entropy of what is loosely bound.", "°C": [200, 300, 400], "forward": {"rev-vdW-DF2_zero_point_change_to_the_top_eV": -0.06, "rev-vdW-DF2_prefactor_over_the_top_at_300_°C_per_s": "1.2e+12", "log10_rate_constant_per_s": {"rev-vdW-DF2": [6.8, 7.7, 8.4], "r²SCAN+rVV10": [5.7, 6.8, 7.6], "optB88-vdW": [6.1, 7.1, 7.9], "RPBE": [6.0, 7.1, 7.8], "range": [1.1, 0.9, 0.8], "range_without_RPBE": [1.1, 0.9, 0.8]}}, "backward": {"rev-vdW-DF2_zero_point_change_to_the_top_eV": -0.04, "rev-vdW-DF2_prefactor_over_the_top_at_300_°C_per_s": "3.3e+12", "log10_rate_constant_per_s": {"rev-vdW-DF2": [3.5, 5.1, 6.2], "r²SCAN+rVV10": [1.4, 3.4, 4.7], "optB88-vdW": [3.6, 5.2, 6.3], "RPBE": [4.8, 6.1, 7.1], "range": [3.4, 2.7, 2.4], "range_without_RPBE": [2.2, 1.8, 1.6]}}}, "in_rev-vdW-DF2": {"apart": {"SiHCl2*": "Si to 1 Si", "SiCl2*": "Si to 1 Si and 1 W", "H*": "H to 1 Si"}, "along_the_path": {"before": {"eV_against_the_top_on_the_structures_mesh": -0.55, "parting_Si2–H3_Å": 1.49, "bonded": "Si to 1 Si"}, "top": {"eV_against_the_top_on_the_structures_mesh": 0.0, "parting_Si2–H3_Å": 1.64, "bonded": "Si to 2 Si; H to 1 Si"}, "after": {"eV_against_the_top_on_the_structures_mesh": -0.67, "parting_Si2–H3_Å": 3.41, "bonded": "Si to 2 Si; H to 1 Si"}}, "at_the_top": {"bonds_to_the_slab_Å": {"Si2–Si(s)": [2.39, 2.75], "H3–Si(s)": [1.86]}, "own_bonds_Å": {"Cl1–Si2": 2.08, "Si2–H3": 1.64, "Si2–Cl4": 2.09}, "bader_charge_e": -0.34, "bader_charges_e": {"Cl1": -0.73, "Si2": 1.68, "H3": -0.56, "Cl4": -0.73}, "work_function_eV": {"clean": 4.63, "with_it": 4.96}, "largest_move_of_a_slab_atom_Å": 0.43, "wavenumbers_cm-1": "49i 29 68 93 114 172 260 459 521 771 922 1034", "structure_Å": "Cl1 0.00 0.00 3.13; Si2 1.07 1.19 1.81; H3 -0.06 2.34 1.51; Cl4 2.35 2.47 2.86; Si(s) -0.14 0.48 -0.55; Si(s) 2.30 -0.02 0.16; Si(s) -0.89 3.14 0.04"}}, "run_times": ["a search for a fragment's poses with the learned potential PET-MAD (88 atoms): 432 s on 16 vCPUs (AMD EPYC).", "a search for a step's saddles with the learned potential PET-MAD (88 atoms): 1,300 s on 16 vCPUs (AMD EPYC).", "rev-vdW-DF2 search for a saddle and its ends in our DFT code, with the learned potential PET-MAD choosing the steps (88 atoms): 611 s on 16 vCPUs (AMD EPYC).", "rev-vdW-DF2 relaxation of a slab in our DFT code (84 atoms): 26 s on 16 vCPUs (AMD EPYC).", "rev-vdW-DF2 single point on a slab in our DFT code, with a search for lower electronic states, 3 runs (84 to 88 atoms): 16 to 270 s each on 16 vCPUs (AMD EPYC).", "r²SCAN+rVV10 single point on a slab in our DFT code, with a search for lower electronic states, 2 runs (84 to 88 atoms): 82 to 121 s each on 16 vCPUs (AMD EPYC).", "optB88-vdW single point on a slab in our DFT code, with a search for lower electronic states, 2 runs (84 to 88 atoms): 29 to 54 s each on 16 vCPUs (AMD EPYC).", "RPBE single point on a slab in our DFT code, with a search for lower electronic states, 2 runs (84 to 88 atoms): 19 to 32 s each on 16 vCPUs (AMD EPYC).", "searches for saddles and their ends with a learned potential, and not DFT (88 atoms): 23 s on one shared H100.", "rev-vdW-DF2 force constants of an adsorbate by finite differences in our DFT code (88 atoms): 335 s on 16 vCPUs (AMD EPYC)."]}